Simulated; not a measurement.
{"formula": "Sr2MgUO6", "space_group": "P2_1/c", "property": "orbital make-up of the electronic states", "method": {"name": "r²SCAN, with Löwdin's projections of the states", "program": "our DFT code", "known_error": "In our tests on 61 crystals, our DFT code and VASP agreed within 0.05 eV on a centre and 1 point on a share nine times in ten, but another choice of orbitals often changes a share by 10 to 60% of itself, and typically moves a centre by 0.1 eV, or by 0.3 for an early metal's d and 0.7 for a metal's p."}, "notes": ["Our DFT code projects the states on free atoms' orbitals, made orthogonal by Löwdin's method, and our own script averages over energy, so counts and shares are approximate.", "A shell's centre is the mean energy of the middle 80% of its filled states, over all its element's atoms, and its marks are the means around their 10% and 90% points. Its count includes its share of the bonds, so a formally empty shell has one too.", "What a shell has below the lowest energy that is counted, as in the 2s bands of N, O and F, is left out, so its count can be short.", "Energies are from the valence-band top, and states are counted down to −12 eV. A shell may have gaps between its marks, so its centre is a mean and needn't be a level. Weight in a distant band can pull a mark far out, and the centre too.", "In reality the 5f states of U are much changed by spin–orbit coupling and by correlation, which are left out, so their figures are only a rough guide.", "The shares of the highest filled and the lowest empty state are means over any states that are degenerate with them. Those within 0.3 eV can differ, since a flatter band nearby can outweigh that state.", "The rest of the states lies in shells that aren't named, such as most elements' outer s, or in no orbital, as between the atoms. Most metals' empty p shells aren't projected on, so their neighbours' counts and shares take in part of that weight.", "The empty d shell of Sr is projected on for the shares, and not for the counts.", "The d shells of Sr and U are wide enough to take in part of the neighbours' states, so their weight in the filled states can be too high.", "The remaining notes are on the crystal's structure and ground state.", "Where empty 5f levels set the gap, that in r²SCAN can be far narrower than a hybrid functional's, and we haven't tested it against measurement.", "With spin–orbit coupling a gap in r²SCAN is usually too narrow, so it needn't be nearer the real one than the gap without."], "values": {"filled_shells": {"U 6d": {"electrons_per_atom": 1.8, "centre_eV": -2.96, "lower_mark_eV": -3.6, "upper_mark_eV": -2.1}, "U 5f": {"electrons_per_atom": 2.5, "centre_eV": -1.69, "lower_mark_eV": -2.7, "upper_mark_eV": -0.5}, "O 2p": {"electrons_per_atom": 4.9, "centre_eV": -1.79, "lower_mark_eV": -3.3, "upper_mark_eV": -0.3}}, "shares_within_0.3_eV_of_the_valence_band_top_percent": {"O 2p": 85, "U 5f": 6, "Sr 4d": 2, "the rest": 8}, "shares_within_0.3_eV_of_the_conduction_band_bottom_percent": {"U 5f": 99, "Sr 4d": 1}, "shares_of_the_highest_filled_state_percent": {"O 2p": 83, "U 5f": 7, "Sr 4d": 2, "the rest": 8}, "shares_of_the_lowest_empty_state_percent": {"U 5f": 98, "Sr 4d": 1}}, "structure": {"cell": {"a": 5.789, "b": 5.823, "c": 10.009, "beta": 125.16}, "sites": [["Sr", "4e", 0.2412, 0.0332, 0.7487], ["Mg", "2a", 0, 0, 0], ["U", "2d", 0.5, 0, 0.5], ["O", "4e", 0.1779, 0.2122, 0.462], ["O", "4e", 0.2468, 0.7167, 0.4592], ["O", "4e", 0.3268, 0.0186, 0.2518]], "relaxed_in": "r²SCAN", "starting_structure": "a calculated one from the Materials Project"}, "ground_state": {"method": "r²SCAN", "program": "our DFT code", "energy_above_hull_meV_per_atom": 9, "magnetic_order": "none"}, "run_times": {"this_property": ["Our DFT code, r²SCAN single point with density of states, 2 runs (20 atoms, 75 k-points, 700-point k-mesh for the density of states): 42 to 44 s each on 16 vCPUs (AMD EPYC).", "Of these, the runs added for the analysis of the shells (methods run: r²SCAN) used 12 vCPU-minutes.", "Of these, the runs added for the analysis of the band edges (methods run: r²SCAN) used 11 vCPU-minutes.", "A calculation may also rest on runs that weren't added for it."]}}